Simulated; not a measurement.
{"formula": "MoS2", "space_group": "P6_3/mmc", "property": "point defect", "of": {"defect": "interstitial Pd"}, "method": {"name": "r²SCAN+rVV10 supercell at one k-point, searched from several starting structures in PBEsol, corrected for its size, and set against HSE06's band edges, with the energies of the states that are stable or nearly so from a larger supercell of 114 atoms", "program": "VASP 6.6.1, with our DFT code for the band edges and the permittivity, and pydefect 0.10.1 for the correction", "known_error": "Twenty-nine levels of Ti to Cu, nearly all in tetrahedral semiconductors, were 0.2 eV from measured ones on average, but both in gaps of over 3.5 eV were 0.8 too high; formation energies were 0.5 eV off for Schottky and Frenkel pairs, nearly all in halides, and a like calculation of neutral oxygen vacancies was 0.8 eV off; those tests had no larger supercell and no 4d or 5d guest."}, "notes": ["Charges from +4 to 0 were calculated, in a supercell of 54 atoms whose images lie 9.5 Å apart. There, at one mean-value k-point, away from Γ, VASP relaxed 14 defect structures with PBEsol, and then, with r²SCAN+rVV10, the best at each charge that the defect held. A relaxation stops, often at its first step in the second functional, once it is predicted to gain under 4 meV more in the first or 8 meV in the second, and that gain is counted. One that runs out of steps may have up to 50 meV left. The size correction (after Kumagai and Oba) uses a static permittivity of 5.8 to 14.8 by axis."], "caution": "Some of these results are doubtful; see the notes after them.", "structure": {"cell": {"a": 3.173, "c": 12.435}, "sites": [["Mo", "2c", "1/3", "2/3", 0.25], ["S", "4f", "1/3", "2/3", 0.6249]], "relaxed_in": "r²SCAN+rVV10", "starting_structure": "a measured one from the Crystallography Open Database"}, "values": {"host_band_gap_eV": 1.47, "stable_charges": [0], "further_charges_may_be_stable": true, "transition_levels": [], "formation_energy_with_fermi_level_at_valence_band_top_eV": {"+2": 1.74, "+1": 1.36, "0": 1.2}, "formation_energy_with_fermi_level_in_mid_gap_eV": 1.2, "growth_for_these_energies": {"favours_the_defect": "most", "chemical_potentials_from_elements_at_0_K_eV": {"Pd": 0.0}, "in_equilibrium_with": ["elemental Pd"]}}, "ground_state": {"method": "r²SCAN+rVV10", "program": "our DFT code", "energy_above_hull_meV_per_atom": 0, "magnetic_order": "none"}, "notes_on_the_results": {"notes": ["Aligned by the mean electrostatic potential, HSE06's valence-band top lies 0.28 eV below r²SCAN+rVV10's, and its conduction-band bottom 0.18 eV above r²SCAN+rVV10's, whose gap is 1.02 eV with the supercell's settings. Unless it is said below, a deep level stays put while those edges move, so its depth changes by that edge's shift.", "With r²SCAN+rVV10, VASP also relaxed the states that are stable or nearly so in a larger supercell, of 114 atoms whose images lie 13.8 Å apart, and corrected them likewise. That changed their energies by +0.25 eV at +2, +0.11 eV at +1 and +0.05 eV at 0. The results include those changes, while the structures and any other state's energy are the first cell's. Counting from the valence-band top, the first cell alone gave no level in the gap.", "The defect is neutral at every Fermi level, with no level in the gap. No positive state was found to be stable in the gap (though the crossing (+1/0) lies only 0.16 eV inside the valence band).", "At a charge of 0, it has 4 S at 2.20 to 2.32 Å.", "Where Pd has a partly filled d or f shell, its levels are less sure, since r²SCAN misplaces such a shell. No run was made at a negative charge, since the search stops where PBEsol shows no level of the defect's own for more electrons, so such a state isn't ruled out. At a charge of +1 the defect misses being stable only because an empty level with a wide orbital is taken to move with the valence-band top. If that level is really the defect's own, the defect may turn positive in the gap after all.", "At a charge of +2 and +1, where it isn't stable, the last carriers may be the band's own, which only so small a cell holds near the defect. Only its likeliest places were calculated, so a lower one may have been missed. Only the nearest neighbours are listed, so longer bonds may be left out.", "The functionals r²SCAN+rVV10, HSE06 and DD-RSH-CAM agree that this defect stays neutral, with no donor or acceptor level. Further charges may be stable in each. These results aren't independent: each hybrid starts from r²SCAN+rVV10's structures and spins and tries no other charge, and r²SCAN+rVV10 takes HSE06's band edges.", "Across a series of dopants between the atoms in this crystal, r²SCAN+rVV10 and HSE06 mostly agree on the trend of the levels that both give as values. Among 18 dopants, 64 pairs of those levels have the same charges and lie at least 5% of the gap apart in some functional, and both put 55 of these pairs in the same order. That leaves out any level that one of them doesn't settle, on which they may agree less. On whether a dopant can turn positive, negative, both or neither anywhere in the gap, they agree for 22 of the 23 whose stable charges both give. DD-RSH-CAM has too few of those levels to be compared.", "The remaining notes are on the crystal's structure and ground state.", "At its size, the gap in r²SCAN+rVV10 is typically 20 to 40% too narrow, by our tests, and can be under half the real one."]}, "run_times": {"this_property": ["Our DFT code, r²SCAN single point, 2 runs (6 atoms): 4 s (98 k-points) and 9 s (432 k-points) on 4 vCPUs (Intel Xeon).", "Our DFT code, r²SCAN single point with band energies, 4 runs (6 atoms): from 7 s (98 k-points, bands at 8 k-points) to 11 s (98 k-points, bands at 79 k-points) on 4 vCPUs (Intel Xeon), summing to 34 s.", "Our DFT code, HSE06 single point with band energies (6 atoms, 243 k-points, bands at 4 k-points): 47 s on 16 vCPUs (Intel Xeon).", "Our DFT code, r²SCAN DFPT Γ-point phonons, permittivity and Born charges with their ground state (6 atoms, 243 k-points, further k-points of its own for the field's response): 12 s on 16 vCPUs (Intel Xeon).", "pydefect, finite-size charge corrections, 15 runs: 3 s each on 4 vCPUs (AMD EPYC), summing to 45 s.", "Its runs, timed or not, include those on the perfect crystal, and any on an element, but not those behind its hull of competing phases."]}}